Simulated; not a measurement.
{"formula": "TiRh", "space_group": "P4/mmm", "property": "relaxed structure and ground state", "method": {"name": "rVV10", "program": "VASP 6.6.1", "in_general": "The crystal is relaxed with density functional theory in VASP, a plane-wave PAW code, using rVV10, a nonlocal van der Waals functional, with spin. DFT starts from a learned potential's guess (PET-MAD or PET-OMat) where that lies near the starting structure, and from the starting structure too where the guess goes far. A few collinear magnetic orders are tried wherever a moment survives, and the relaxation keeps the starting symmetry unless such an order lowers it. All this is at 0 K, for perfectly ordered crystals, without zero-point energy, spin–orbit coupling or a Hubbard U. VASP gives the energies, forces and stresses, and our own optimiser moves the atoms and the cell, with the stress corrected for the finite cutoff."}, "structure": {"cell": {"a": 2.986, "c": 3.42}, "sites": [["Ti", "1a", 0, 0, 0], ["Rh", "1d", 0.5, 0.5, 0.5]], "relaxed_in": "rVV10", "starting_structure": "a calculated one from the Materials Project", "before_relaxation": {"space_group": "P4/mmm", "cell": {"a": 2.941, "c": 3.411}, "sites": [["Ti", "1a", 0, 0, 0], ["Rh", "1d", 0.5, 0.5, 0.5]]}}, "values": {"volume_Å3_per_atom": 15.24, "density_g_per_cm3": 8.21, "formation_energy_eV_per_atom": -0.726, "band_gap_eV": 0.0, "magnetic_order": "none"}, "notes_on_the_results": {"notes": ["Relaxed TiRh: space group P4/mmm, 2 atoms in the primitive cell, 15.24 Å³ per atom, 8.21 g/cm³", "Neighbours: Ti has 8 Rh at 2.72 Å and 6 Ti (4 at 2.99 and 2 at 3.42 Å). Rh has 8 Ti at 2.72 Å and 4 Rh at 2.99 Å.", "Formation energy: −0.726 eV per atom, from hcp Ti (space group P6_3/mmc) and fcc Rh (space group Fm-3m).", "Magnetism: no moments. No lower state came from starting with parallel or opposed spins.", "Band gap (rVV10): none, so it is a metal. The density of states at the Fermi level, averaged over about 0.1 eV, is 1.39 per eV per atom."]}, "run_times": {"this_calculation": ["VASP, rVV10 single point, 10 runs (light settings): from 14 s (2 atoms, 1,372 k-points) to 1.7 min (4 atoms, 686 k-points, spin-polarised) on 16 vCPUs, summing to 7.8 min.", "The learned potential PET-OMat, finite-difference Hessian to precondition DFT's relaxation, 2 runs (2 atoms): 9 to 10 s each on 4 vCPUs (AMD EPYC).", "VASP, rVV10 relaxation, 2 runs (2 atoms): 62 s (1,452 k-points, 3 steps) and 1.8 min (3,528 k-points, 4 steps) on 16 vCPUs.", "VASP, rVV10 single point with band energies (2 atoms, 1,296 k-points, bands at 326 k-points): 34 s on 16 vCPUs (Intel Xeon).", "Together these used 3.0 vCPU-hours."]}}